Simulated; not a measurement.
{"formula": "Cr2GeS4", "space_group": "Fd-3m", "property": "magnetic ground state among collinear orders", "method": {"name": "r²SCAN", "program": "dft", "known_error": "On metals of V to Ni other than oxides and halides in our tests, it told rightly whether a magnet has a net moment or is an antiferromagnet in 82 of 96, made strong magnets' net moments 14% too large on average, and gave moments to 13 of 22 that have no magnetic order. Its competing phases and elements may have used one too. Put on one zero, their energies agreed within 0.13 meV per atom in nine of ten, but about one magnetic run in fifty ended in another state."}, "notes": ["The moments are spins alone, and a site's is that within a sphere whose radius is about 0.4 of its atom's shortest bond.", "The polarisation is averaged over about 0.1 eV.", "Without a U, r²SCAN can turn an insulating sulfide or selenide with moments into a metal, as r²SCAN did GaV₄S₈ in our tests, though most such metals had no gap in HSE06 either.", "r²SCAN can give a metal moments that are too large, or that the real one lacks, and can choose the wrong order."], "caution": "Some of these results are doubtful; see the notes after them.", "structure": {"origin_choice": 2, "cell": {"a": 10.28}, "sites": [["Cr", "16c", 0, 0, 0], ["Ge", "8b", 0.375, 0.375, 0.375], ["S", "32e", 0.2356, 0.2356, 0.2356]], "relaxed_in": "r²SCAN", "starting_structure": "a calculated one from the Open Quantum Materials Database"}, "values": {"magnetic_order": "ferromagnetic", "kind_of_order_is_decided_in_this_method": true, "net_moment_μB_per_formula_unit": 6.0, "magnetisation_T": 0.51, "site_moments_μB": {"Cr": 2.9, "S": -0.11}, "spin_polarisation_at_fermi_level_percent": 100, "whole_band_gap_of_the_insulating_spin_eV": 0.89, "list_of_orders": [{"order": "parallel spins", "energy_meV_per_magnetic_atom": 0}, {"order": "spins opposed in 1/4 of the Cr–Cr pairs at 3.63 Å and half at 6.29 Å", "energy_meV_per_magnetic_atom": 15.2}, {"order": "spins opposed in 1/3 of the Cr–Cr pairs at 3.63 Å and 2/3 at 6.29 Å", "energy_meV_per_magnetic_atom": 22}, {"order": "spins opposed in 2/3 of the Cr–Cr pairs at 3.63 Å and 2/3 at 6.29 Å", "energy_meV_per_magnetic_atom": 35}]}, "ground_state": {"method": "r²SCAN", "program": "dft", "energy_above_hull_meV_per_atom": 86}, "notes_on_the_results": {"notes": ["By their coarse meshes of k-points, the list's energies can be several meV off.", "This is the lowest state found from six collinear starts. The list's distances and energies, per Cr, are from rougher runs with fewer k-points, on the structure relaxed from parallel spins. With the two compared states relaxed and with the full k-points, the best other state lies 7.9 meV per Cr higher. The list leaves out further states, from +46 up.", "It is a half-metal, with its gap in the minority spin."]}}